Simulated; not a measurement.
{"formula": "CuSi2P3", "space_group": "Imm2", "property": "quasiparticle band gap", "method": {"name": "G₀W₀ from HSE06 with the DFT code's correction for the incomplete basis, without phonons or spin–orbit coupling", "program": "The DFT code, with the basis correction from", "known_error": "In our tests on 40 compounds of Cu, G₀W₀ from HSE06 with the basis correction and the self-energy's diagonal alone missed 27 measured band gaps by 0.2 eV on average (by 5% in the median) and by 0.9 at worst, and was too wide in 20 and too narrow in 7. It lay from 0.15 eV above to 0.96 eV above the 13 measured optical gaps, which excitons can lower, and differed from them by 14% in the median. Spin–orbit coupling was included in 1 of those tests. So narrow a gap in HSE06 may give a larger error."}, "notes": ["Coordinates of k are in the reciprocal axes of the conventional cell."], "caution": "Some of these results are doubtful; see the notes after them.", "values": {"band_gap_eV": 0.52, "gap_type": "direct", "valence_top_at": "zone-boundary point k = (0, 1, 0)", "conduction_bottom_at": "zone-boundary point k = (0, 1, 0)", "least_direct_gap_eV": 0.52, "numerical_error_eV": 0.25, "quasiparticle_weight_at_valence_top": 0.77, "quasiparticle_weight_at_conduction_bottom": 0.8, "gap_between_the_same_states_in_HSE06_eV": 0.27, "gap_between_the_same_states_with_bare_exchange_eV": 5.7}, "structure": {"cell": {"a": 3.682, "b": 11.032, "c": 5.273}, "sites": [["Cu", "2a", 0, 0, 0], ["Si", "4d", 0, 0.3367, 0.0096], ["P", "2b", 0, 0.5, 0.2522], ["P", "4d", 0, 0.1664, 0.2505]], "relaxed_in": "r²SCAN", "starting_structure": "a calculated one from the Alexandria database"}, "ground_state": {"method": "r²SCAN", "program": "dft", "energy_above_hull_meV_per_atom": 5, "band_gap_eV": 0.0, "magnetic_order": "none"}, "notes_on_the_results": {"notes": ["On 144 k-points, with the screening and the empty bands cut off at 100 eV, G₀W₀'s gap is an unconverged 0.20 eV between the final edge states. Extrapolating the mesh, from 72 and 144 points, changes that by +0.03 eV. The DFT code's own correction for the incomplete basis, taken from two further runs on that finer mesh, one without it and one with it and with the program's own choice of bands and screening cutoff, changes it by +0.30 eV. The numerical error is about ±0.25 eV, mostly from the basis. The basis's share of that error isn't measured for this crystal, but is taken as 40% of the correction, and at least 0.25 eV.", "A gap as narrow as HSE06's screens too strongly, and one step of GW from it is unreliable.", "The compact d levels of Cu converge very slowly with the basis in GW, so where they form a band edge, the gap rests on the DFT code's correction for that basis, and may be off by a few tenths of an eV.", "As is usual, this G₀W₀ takes only the self-energy's diagonal, and linearises the quasiparticle equation. The weights Z are from the runs without the basis correction.", "The DFT code gives the quasiparticle levels and their correction for the basis, and our own scripts extrapolate them in k-points and interpolate them onto a denser mesh of k-points.", "The remaining notes are on the crystal's structure and ground state.", "The crystal lies 5 meV per atom above another structure of this formula, one from Alexandria in space group Cc.", "The ground state's bands, in r²SCAN, touch or overlap only slightly, and that functional can close a real gap."]}, "run_times": {"this_property": ["G₀W₀@HSE06 quasiparticle energies with their ground state (6 atoms, 72 k-points, 264 bands, 100 eV screening cutoff): 55 s on 4 vCPUs (Intel Xeon).", "G₀W₀@HSE06 quasiparticle energies with their ground state (6 atoms, 144 k-points, 264 bands, 100 eV screening cutoff): 33 s on 16 vCPUs (Intel Xeon).", "r²SCAN single point with band energies (6 atoms, 432 k-points, bands at 32 k-points): 10 s on 4 vCPUs (Intel Xeon).", "G₀W₀@HSE06 quasiparticle energies without the basis correction, with their ground state (6 atoms, 144 k-points, 264 bands, 100 eV screening cutoff): 1.9 min on 4 vCPUs (Intel Xeon).", "G₀W₀@HSE06 quasiparticle energies with the basis correction, with their ground state (6 atoms, 144 k-points, 165 bands, 100 eV screening cutoff): 1.7 min on 4 vCPUs (Intel Xeon).", "Together these used 28 vCPU-minutes."]}}